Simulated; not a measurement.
{"defect": "a vacancy of O", "passivant": "2 H", "place": "1.9 Å into the amorphous SiO₂ from interface 1, orthorhombic Hf₀.₅Zr₀.₅O₂(100) under amorphous SiO₂", "stack": "orthorhombic Hf₀.₅Zr₀.₅O₂(100) on amorphous SiO₂", "series": ["the passivants of one O vacancy (at O254, a vacancy of O) in a stack of orthorhombic Hf₀.₅Zr₀.₅O₂(100) on amorphous SiO₂, by the passivant", "2 H at the O vacancy of amorphous SiO₂ in a stack of orthorhombic Hf₀.₅Zr₀.₅O₂(100) on amorphous SiO₂, by its depth at interface 1, orthorhombic Hf₀.₅Zr₀.₅O₂(100) under amorphous SiO₂"], "model": "The clean cell has 261 atoms and is 11.3 × 11.3 Å in the plane. It repeats 13 Å of orthorhombic Hf₀.₅Zr₀.₅O₂ and 13 Å of amorphous SiO₂, with no vacuum. The periodic stack has 13 Å of orthorhombic Hf₀.₅Zr₀.₅O₂(100), at its own lattice, and 13 Å of amorphous SiO₂, with two abrupt interfaces and no hydrogen. The crystal's longest axis is normal to the interfaces, so it is polarised along them, and not across them. The glass was melted and quenched between the crystal's faces, with springs to keep the crystal whole, on the learned potential NEP89, and then annealed on the learned potential PET-MAD, while a restraint kept the layers from polarising along the normal. This one was chosen from 8 that r²SCAN relaxed, by their energies, gaps, built-in fields and odd coordinations. It was made with Hf, of which Zr then replaced half, in an ordered pattern. r²SCAN aged it by keeping whichever of 252 local disturbances lowered it, and relaxed its atoms and its period. It is one model of many possible local structures.", "method": "Plane-wave PAW DFT in our DFT code, with waves that fade out about a cutoff of 510 eV and end at 561, the one k-point (¼, ¼, ¼) and 0.01 eV of Gaussian smearing. The meta-GGA r²SCAN and the screened hybrid HSE06 each relaxed all the atoms, at a fixed lattice. The learned potential PET-MAD, which knows no charge, relaxed 48 starts of the bare defect and 54 with the passivant, and proposed their forms. Rough neutral single points, and then the relaxed states' orbitals, suggested which charges could be stable with the Fermi level between about -0.5 and 7.0 eV on HSE06's scale below. No charge past ±4 was tried, nor past ±2 in a cell that differs from the clean one only by an O atom or an added H. r²SCAN relaxed the likeliest forms, and any that were built by rule, with the charge +2, +1 or 0 when bare and +4, +2, +1, 0, −1 or −2 with the passivant. In each charge that the bare defect or the passivated one held, it also relaxed any new form among the lowest two that another learned potential found from those forms and 32 or more distortions. For the bare and the passivated defect that search had two rounds, whose starts and forms are counted together, repeats included. The second had more and other distortions, and handed up to twice as many forms to r²SCAN. HSE06 relaxed the lowest of them, and further starts. Each charge's lowest state was then solved again with a free spin and a search for lower electronic states. A charge counts only if it stays at the defect, and its periodic images are removed by this study's own solution of Komsa and Pasquarello's model for layered dielectrics. The single points are only of the charges that HSE06 holds. So small a cell can't show a shallow level. A layer's band edges are calculated apart, in the same functional on a k-mesh, and lined up by the potential at its inner atoms. They are the bulk material's, and lack a thin layer's confinement, though a monolayer's are those of the lone sheet. A crystal's have r²SCAN's shift from spin–orbit coupling, which nothing else has, and a glass's lie in the tails of its bands. No energy has vibrations or temperature.", "known_errors": "Against 10 measured activation energies of H₂'s reaction with dangling bonds and of the H's loss, with zero-point terms, HSE06 was 0.35 eV off on average (16% of their size). That missed our marks, but beat predicting no change between like cases. The others' mean misses were: HISS 0.36 eV (17%), r²SCAN 0.39 eV (18%). At the Si and Ge of a channel, its barriers counted from H₂ in the gas were on average 0.33 eV too low (21%), and its energies to free an H atom 0.48 eV too high (18%). Some of the measured barriers count from H₂ dissolved in the oxide, which could move that first error by 0.1 eV (6%) either way. Those are all in Si, SiGe, SiC or SiO₂, and no other material's, passivant's or step's energy was checked. r²SCAN's anharmonic X–H stretches were on average 2.6% from 12 measured ones, some of them on free surfaces. That failed our check, as it did no better between like cases than predicting no change. Against 10 measured levels of dangling bonds at Si and SiC under SiO₂, HSE06 was 0.58 eV off on average (28% of the gap). That failed our check, as it did no better between like cases than predicting no change. On Si its +1/0 levels were on average 0.31 eV too low (28%), and its 0/−1 levels 0.13 eV too high (12%). On SiC those of a C adatom over a second-layer C, which may not be the measured centre, were 2.01 eV too high (62%). Against 46 measured levels of main-group defects in bulk crystals, placed in the middle of such stacks' channels, HSE06 gave a value for 43, and was 0.13 eV off on average (7% of the gap). That missed our marks, but beat predicting no change between like cases. Against 24 measured levels of transition metals placed likewise, HSE06 was 0.18 eV off on average (13% of the gap). That passed our check. Against 9 measured levels in insulators, which are less surely assigned, HSE06 gave a value for 7, and was 0.54 eV off on average (8% of the insulator's calculated gap), mostly too low. That missed our marks, but beat predicting no change between like cases. Against 36 measured valence offsets at insulators, HSE06 was 0.73 eV off on average (36% of their size), mostly too low. That missed our marks, but beat predicting no change between like cases. HSE06's isotropic hyperfine couplings were a median of 22% from 9 measured ones. That missed our marks, but beat predicting no change between like cases. A 4×4 k-mesh moved r²SCAN's formation energies of seven defects by up to 0.03 eV (about 1%) in a stack on Si that is 12 Å wide, and a Si vacancy's by 0.18 eV (about 5%) in one of 11 Å. The search for forms had one round unless the method says two, and it can miss a lower one, above all in a glass. After one round, a harder search put some charge over 0.1 eV lower in r²SCAN in 18 of 70 random defects, by 0.55 eV on average (19% of those formation energies) and up to 1.3. After two, a third round did so in 8 of 50 others, by 0.47 eV on average (23% of those formation energies) and up to 1.0. A state with fewer than two unpaired electrons had our DFT code's light search for lower electronic states, and its standard one lowered none of 180 such states. In 139 defects, VASP's r²SCAN levels on the same structures differed by 0.02 eV on average (0.8% of the first layer's HSE06 gap). In 73 cases drawn at random, a wider search from another seed found a passivated form over 0.1 eV lower in r²SCAN for 21, by up to 3.44 eV (74% of its binding energy). In 69 cases, VASP's r²SCAN binding energy on the same structures differed by 0.03 eV on average (0.5%).", "notes": ["In HSE06's charge +4 the passivant has left the vacancy's neighbours, and bonds only to O214 and O135. The vacancy has itself moved or spread, so that charge's energies and levels include a rearrangement, which the bare defect's may lack. ", "In HSE06's charge +2 the passivant has left the vacancy's neighbours, and bonds only to O135 and O225. That charge's energies and levels are those of the open vacancy with the passivant beside it.", "In HSE06's charge 0 the added atoms are a molecule, H₂, with no bond to the stack. So they don't passivate it, and their binding energy is that molecule's own bond, less the cost of its place there.", "In HSE06's charge −1 the added atoms are a molecule, H₂, with no bond to the stack. So they don't passivate it, and their binding energy is that molecule's own bond, less the cost of its place there.", "The lone interstitial: In HSE06's charge +1 it brings the new bond O124–H262. In HSE06's charge −1 it brings the new bonds Zr2–H262 and Si174–H262.", "Where a charge has rebonded, that goes into its binding and reaction energies too.", "Bare: In HSE06's charge +2 every held start rebonded, so that the defect left the site at which it was made, or spread into the glass. A level to a charge that stayed includes that rearrangement, which needn't be undone when the carrier returns.", "Bare: In r²SCAN charge +2 lies 0.37 eV lower, by its relaxation alone, once the defect has moved to a site nearby, which isn't counted here.", "Bare: In charge +2 the atoms ended in different forms in HSE06 and r²SCAN, so part of their difference is one of structure.", "Bare: The defect may have further levels in its own layer's wider gap, since a charge whose orbital lies in the bands of orthorhombic Hf₀.₅Zr₀.₅O₂ can't be kept on it here.", "With the passivant: In HSE06's charge +4 every held start rebonded, so that the defect left the site at which it was made, or spread into the glass. A level to a charge that stayed includes that rearrangement, which needn't be undone when the carrier returns.", "With the passivant: In charge +1 and −2 the atoms ended in different forms in HSE06 and r²SCAN, so part of their difference is one of structure.", "With the passivant: The defect may have further levels in its own layer's wider gap, since a charge whose orbital lies in the bands of orthorhombic Hf₀.₅Zr₀.₅O₂ can't be kept on it here.", "The interstitial H that some binding energies count from isn't at the named place in every charge. In HSE06 its charge +1 lies 0.4 Å into the orthorhombic Hf₀.₅Zr₀.₅O₂ and its charge −1 lies 0.4 Å into the amorphous SiO₂.", "Bare: In HSE06's charge +2 the atoms that have moved or rebonded reach nearly or right across the cell, so that form may need its own periodic images. "], "conventions": "Edges, levels and orbitals count from each functional's own valence edge of orthorhombic Hf₀.₅Zr₀.₅O₂, where that layer comes nearest to the bare defect, though a lone interstitial inside that layer counts from the edge at its own place. A built-in field makes that edge vary with depth, which moves any energy that changes the charge. A binding energy is what it takes to remove the passivant, and a reaction energy is negative where passivation gives energy off. An energy at an edge or at mid-gap has the Fermi level there in orthorhombic Hf₀.₅Zr₀.₅O₂, and each defect in its lowest held charge. Atoms keep their numbers in the clean stack, added ones follow those, and z runs across the layers. Each near atom is at its periodic image nearest the defect, so a bond may cross the cell's edge. An IAO charge is an atom's charge in our DFT code's intrinsic atomic orbitals.", "band_edges_eV": {"HSE06": {"orthorhombic Hf₀.₅Zr₀.₅O₂": {"valence": 0.0, "conduction": 5.57}, "amorphous SiO₂": {"valence": -0.52, "conduction": 6.95}}, "HISS": {"orthorhombic Hf₀.₅Zr₀.₅O₂": {"valence": 0.0, "conduction": 6.44}, "amorphous SiO₂": {"valence": -0.56, "conduction": 7.98}}, "TASK": {"orthorhombic Hf₀.₅Zr₀.₅O₂": {"valence": 0.0, "conduction": 5.2}, "amorphous SiO₂": {"valence": -0.51, "conduction": 7.99}}, "r²SCAN": {"orthorhombic Hf₀.₅Zr₀.₅O₂": {"valence": 0.0, "conduction": 4.45}, "amorphous SiO₂": {"valence": -0.42, "conduction": 5.94}}, "G₀W₀ from HSE06, in the bulk crystal, on HSE06's scale, with no like correction to the defect's levels": {"known_error": "G₀W₀'s edges aren't shown to be better than the hybrids'. It has no vertex terms or vibrations, its gap of Si is 1.41 eV, or 26% over the 1.12 measured at room temperature, and a start from r²SCAN made seven crystals' gaps 6 to 15% narrower.", "orthorhombic Hf₀.₅Zr₀.₅O₂": {"valence": -0.77, "conduction": 5.62}}}, "binding_energy_eV": {"against 2 free H atoms": {"with both in charge +2": {"HSE06": 6.77, "HISS": 6.97, "r²SCAN": 7.43}, "with both in charge +1": {"HSE06": 5.13, "HISS": 5.26, "r²SCAN": 5.11}, "with both in charge 0": {"HSE06": 4.3, "HISS": 4.34, "r²SCAN": 4.52}, "at the valence edge": {"HSE06": 10.6, "HISS": 11.85, "r²SCAN": 9.49}, "at mid-gap": {"HSE06": 6.07, "HISS": 6.56, "r²SCAN": 5.68}, "at the conduction edge": {"HSE06": 6.12, "HISS": 6.51, "r²SCAN": 5.7}}, "against 2 separate atoms of interstitial H, as found at one place 2.8 Å into the amorphous SiO₂": {"at the valence edge, where HSE06 gives that the charge +1": {"HSE06": 0.05}, "at mid-gap, where HSE06 gives that the charge +1": {"HSE06": 1.09, "r²SCAN": 1.07}, "at the conduction edge, where HSE06 gives that the charge −1": {"HSE06": 0.05, "r²SCAN": 0.14}}}, "reaction_energy_at_mid-gap_eV": {"exchanging atoms with H₂ molecules": {"HSE06": -1.54, "HISS": -2.03, "r²SCAN": -1.01}}, "effect on the gap of orthorhombic Hf₀.₅Zr₀.₅O₂": {"bare, it has a deep level in the gap, with a charge that has rebonded; with the passivant, it has a deep level in the gap, with a charge that has rebonded, but in charge +4 and +2 the passivant has left the vacancy": ["HSE06", "HISS", "TASK"], "bare, it has a deep level in the gap; with the passivant, it has a deep level in the gap, with a charge that has rebonded, but in charge +4 and +2 the passivant has left the vacancy": ["r²SCAN"]}, "lowest_held_charges_as_the_Fermi_level_rises_through_that_gap": {"bare": {"HSE06": ["+2", "0"], "HISS": ["+2", "0"], "TASK": ["+2", "0"], "r²SCAN": ["+2", "0"]}, "passivated": {"HSE06": ["+4", "+2", "0", "−2"], "HISS": ["+4", "+2", "0", "−2"], "TASK": ["+4", "+2", "0", "−2"], "r²SCAN": ["+4", "+2", "0", "−2"]}}, "charge_transition_levels_eV": {"bare": {"+2/+1, which are never the lowest together in HSE06": {"HSE06": 3.71, "HISS": 4.2, "TASK": 3.76, "r²SCAN": 2.37}, "+2/0": {"HSE06": 2.43, "HISS": 3.02, "TASK": 2.0, "r²SCAN": 1.35}, "+1/0, which are never the lowest together in HSE06": {"HSE06": 1.15, "HISS": 1.84, "TASK": 0.24, "r²SCAN": 0.33}}, "passivated": {"+4/+2": {"HSE06": 1.91, "HISS": 2.44, "TASK": 1.57, "r²SCAN": 1.03}, "+2/+1, which are never the lowest together in HSE06": {"HSE06": 5.36, "HISS": 5.91, "TASK": 5.04, "r²SCAN": 4.69}, "+2/0": {"HSE06": 3.67, "HISS": 4.33, "TASK": 2.85, "r²SCAN": 2.8}, "+1/0, which are never the lowest together in HSE06": {"HSE06": 1.98, "HISS": 2.75, "TASK": 0.66, "r²SCAN": 0.92}, "0/−1, which are never the lowest together in HSE06": {"HSE06": 5.29, "HISS": 5.96, "TASK": 5.0, "r²SCAN": 4.51}, "0/−2": {"HSE06": 4.66, "HISS": 5.36, "TASK": 4.32, "r²SCAN": 3.86}, "−1/−2, which are never the lowest together in HSE06": {"HSE06": 4.02, "HISS": 4.76, "TASK": 3.65, "r²SCAN": 3.21}}}, "agreement_of_the_functionals": {"spread_of_the_binding_energy_at_mid-gap": "0.88 eV, or 14% of HSE06's binding energy", "all_give_the_reaction_with_the_elements_one_sign": true}, "bare_at_mid-gap_in_HSE06": [{"charge": "0", "net_spin_moment_mu_B": 0, "atoms": [{"atom": "Si169", "bonds_angstrom": {"O233": 1.626, "O214": 1.639, "O242": 1.702, "Si162": 2.403}, "bond_angles_degrees": [98.2, 98.5, 103.7, 105.0, 113.9, 132.4], "iao_charge": 1.29, "iao_charge_in_the_clean_stack": 1.77}, {"atom": "Si162", "bonds_angstrom": {"O235": 1.62, "O209": 1.625, "O210": 1.632, "Si169": 2.403}, "bond_angles_degrees": [105.0, 108.0, 108.4, 110.3, 112.1, 113.0], "iao_charge": 1.43, "iao_charge_in_the_clean_stack": 1.83}], "distances_across_the_defect_angstrom": {"Si169–Si162": 2.4}, "new_bonds_angstrom": {"Si162–Si169": 2.4}, "largest_move_of_a_host_atom_angstrom": {"within 5 Å": 0.53, "beyond": 0.3}, "included_correction_for_periodic_images_eV": 0.0}], "passivated_in_HSE06": [{"charge": "+4", "net_spin_moment_mu_B": 0, "atoms": [{"atom": "H262", "bonds_angstrom": {"O214": 0.966}}, {"atom": "H263", "bonds_angstrom": {"O135": 0.969}, "iao_charge": 0.43}, {"atom": "Si169", "bonds_angstrom": {"O242": 1.592, "O233": 1.614, "O119": 1.636, "O214": 1.646}, "bond_angles_degrees": [99.7, 102.9, 111.6, 112.2, 113.9, 115.0], "iao_charge": 1.74, "iao_charge_in_the_clean_stack": 1.77}, {"atom": "Si162", "bonds_angstrom": {"O202": 1.595, "O209": 1.619, "O235": 1.632, "O210": 1.633}, "bond_angles_degrees": [103.2, 104.2, 106.8, 107.8, 113.8, 121.3], "iao_charge": 1.82, "iao_charge_in_the_clean_stack": 1.83}, {"atom": "Zr35", "bonds_angstrom": {"O83": 2.025, "O92": 2.07, "O58": 2.087, "O103": 2.091, "O71": 2.094, "O63": 2.244, "O121": 2.805}, "iao_charge": 1.61, "iao_charge_in_the_clean_stack": 1.61}, {"atom": "O119", "bonds_angstrom": {"Si169": 1.636, "Hf50": 2.119, "Zr41": 2.327}, "bond_angles_degrees": [99.8, 120.3, 135.9], "iao_charge": -0.88, "iao_charge_in_the_clean_stack": -0.84}, {"atom": "Hf39", "bonds_angstrom": {"O90": 1.962, "O71": 2.028, "O128": 2.197, "O105": 2.198, "O70": 2.221, "O97": 2.225}, "iao_charge": 1.59, "iao_charge_in_the_clean_stack": 1.57}, {"atom": "Zr42", "bonds_angstrom": {"O243": 1.968, "O130": 2.023, "O132": 2.089, "O106": 2.162, "O118": 2.199, "O98": 2.234}, "iao_charge": 1.63, "iao_charge_in_the_clean_stack": 1.64}], "distances_across_the_defect_angstrom": {"Si169–Si162": 4.37}, "new_bonds_angstrom": {"Zr35–O121": 2.81, "Zr41–O119": 2.33, "Zr44–O145": 2.07, "Zr45–O126": 2.59, "Hf49–O250": 2.21, "Hf50–O137": 2.18, "O119–Si169": 1.64, "O135–H263": 0.97, "Si162–O202": 1.59, "Si186–O244": 1.79, "O214–H262": 0.97}, "broken_bonds_angstrom": {"Zr35–O119": 3.65, "Hf39–O119": 4.58, "Zr42–O197": 3.23, "Zr44–O119": 3.63, "Zr44–O242": 3.87, "Hf46–O103": 2.96, "Hf48–O145": 3.61, "Hf50–O214": 4.49, "Hf50–O242": 3.86, "Si186–O202": 2.98}, "largest_move_of_a_host_atom_angstrom": {"within 5 Å": 2.34, "beyond": 0.65}, "included_correction_for_periodic_images_eV": 0.77}, {"charge": "+2", "net_spin_moment_mu_B": 0, "atoms": [{"atom": "H262", "bonds_angstrom": {"O135": 0.958}, "iao_charge": 0.43}, {"atom": "H263", "bonds_angstrom": {"O225": 0.968}, "iao_charge": 0.42}, {"atom": "Si169", "bonds_angstrom": {"O233": 1.628, "O214": 1.644, "O242": 1.708, "Si162": 2.419}, "bond_angles_degrees": [95.8, 99.9, 104.5, 105.4, 115.1, 131.7], "iao_charge": 1.27, "iao_charge_in_the_clean_stack": 1.77}, {"atom": "Si162", "bonds_angstrom": {"O209": 1.618, "O210": 1.624, "O235": 1.634, "Si169": 2.419}, "bond_angles_degrees": [104.7, 107.1, 109.0, 109.6, 112.6, 113.8], "iao_charge": 1.43, "iao_charge_in_the_clean_stack": 1.83}, {"atom": "Zr45", "bonds_angstrom": {"O137": 1.92, "O100": 2.025, "O127": 2.083, "O117": 2.114, "O134": 2.157, "O101": 2.219}, "iao_charge": 1.56, "iao_charge_in_the_clean_stack": 1.57}, {"atom": "O225", "bonds_angstrom": {"H263": 0.968, "Si177": 1.672, "Hf46": 2.269}, "bond_angles_degrees": [113.3, 115.6, 127.3], "iao_charge": -0.77, "iao_charge_in_the_clean_stack": -0.86}], "distances_across_the_defect_angstrom": {"Si169–Si162": 2.42}, "new_bonds_angstrom": {"O135–H262": 0.96, "Si162–Si169": 2.42, "O225–H263": 0.97}, "broken_bonds_angstrom": {"Zr45–O225": 2.87}, "largest_move_of_a_host_atom_angstrom": {"within 5 Å": 0.53, "beyond": 0.33}, "included_correction_for_periodic_images_eV": 0.3, "near_atoms_angstrom": {"O210": [-0.02, -0.05, 1.97], "Si162": [1.55, -0.02, 1.59], "Si169": [2.0, 0.82, -0.64], "O233": [2.02, -0.49, -1.6], "O214": [1.26, 1.98, -1.54], "O241": [-2.09, 1.89, -1.04], "O243": [-1.15, -2.21, -1.68], "O235": [2.01, -1.59, 1.61], "Hf46": [0.37, -1.52, -2.66], "H263": [2.01, -2.28, -0.53], "O121": [-0.42, 0.25, -3.12], "O225": [1.3, -2.75, -1.0], "Zr41": [-0.52, 2.3, -2.74], "O209": [2.36, 0.88, 2.66], "O197": [-3.5, -0.7, -1.12], "O232": [-0.55, -3.73, 0.87], "O242": [3.59, 1.39, -0.89], "Si177": [0.61, -4.03, -0.17], "O194": [1.26, 3.2, 2.73], "Si185": [1.64, 1.92, 3.68], "H262": [1.76, 4.34, 0.1], "O135": [2.53, 3.95, -0.33], "O141": [4.65, 0.45, 1.23], "O117": [1.11, -3.04, -3.77], "O134": [0.24, -4.92, -1.46], "O127": [1.74, 4.46, -3.19], "Zr45": [1.85, -4.82, -2.91], "O137": [3.46, -5.08, -1.89], "O101": [0.01, -5.26, -4.07], "O100": [2.93, -4.6, -4.6]}}, {"charge": "+1", "net_spin_moment_mu_B": 1, "atoms": [{"atom": "H262", "bonds_angstrom": {"O233": 0.971}, "iao_charge": 0.41}, {"atom": "H263", "bonds_angstrom": {"Si169": 1.448}, "iao_charge": -0.11}, {"atom": "Si169", "bonds_angstrom": {"H263": 1.448, "O214": 1.634, "O242": 1.709, "O135": 1.817, "O233": 1.923}, "iao_charge": 1.44, "iao_charge_in_the_clean_stack": 1.77}, {"atom": "Si162", "bonds_angstrom": {"O202": 1.604, "O235": 1.61, "O209": 1.623, "O210": 1.633}, "bond_angles_degrees": [103.3, 106.9, 107.0, 108.0, 113.3, 118.5], "iao_charge": 1.81, "iao_charge_in_the_clean_stack": 1.83}, {"atom": "Zr44", "bonds_angstrom": {"O250": 2.068, "O103": 2.207, "O126": 2.211, "O97": 2.221, "O242": 2.303, "O119": 2.368, "O233": 2.484}, "iao_charge": 1.33, "iao_charge_in_the_clean_stack": 1.64}, {"atom": "Si177", "bonds_angstrom": {"O232": 1.603, "O134": 1.636, "O225": 1.653, "O243": 1.659}, "bond_angles_degrees": [93.3, 95.7, 111.2, 111.7, 116.0, 126.3], "iao_charge": 1.76, "iao_charge_in_the_clean_stack": 1.78}, {"atom": "O244", "bonds_angstrom": {"Si186": 1.647, "Si176": 1.665}, "bond_angles_degrees": [88.8], "iao_charge": -0.95, "iao_charge_in_the_clean_stack": -0.93}, {"atom": "Si186", "bonds_angstrom": {"O253": 1.627, "O235": 1.634, "O256": 1.641, "O244": 1.647}, "bond_angles_degrees": [90.8, 107.0, 109.3, 109.7, 112.6, 124.9], "iao_charge": 1.8, "iao_charge_in_the_clean_stack": 1.82}], "distances_across_the_defect_angstrom": {"Si169–Si162": 4.19}, "new_bonds_angstrom": {"O135–Si169": 1.82, "Si162–O202": 1.6, "Si169–H263": 1.45, "Si177–O243": 1.66, "Si186–O244": 1.65, "O233–H262": 0.97}, "broken_bonds_angstrom": {"Si177–O244": 2.75, "Si186–O202": 3.14}, "largest_move_of_a_host_atom_angstrom": {"within 5 Å": 1.23, "beyond": 0.59}, "hirshfeld_spins": {"Zr44": 0.69}, "hyperfine_couplings_MHz": [{"atom": "Zr44", "isotope": "Zr-91", "isotropic": 76.1, "principal_values": [42.8, 73.6, 111.8]}, {"atom": "Si169", "isotope": "Si-29", "isotropic": -10.4, "principal_values": [-12.1, -9.5, -9.4]}, {"atom": "O126", "isotope": "O-17", "isotropic": -1.0, "principal_values": [-7.9, 2.0, 3.0]}, {"atom": "H262", "isotope": "H-1", "isotropic": 1.9, "principal_values": [-1.2, -0.4, 7.4]}], "localised_orbitals": [{"eV": 4.11, "spin": "up", "filling": 1.0, "share_on_the_near_atoms": 0.71, "largest_shares": {"Zr44": 0.61}}], "included_correction_for_periodic_images_eV": 0.07}, {"charge": "0", "net_spin_moment_mu_B": 0, "atoms": [{"atom": "H262", "bonds_angstrom": {"H263": 0.746}, "iao_charge": 0.05}, {"atom": "H263", "bonds_angstrom": {"H262": 0.746}, "iao_charge": -0.02}, {"atom": "Si169", "bonds_angstrom": {"O233": 1.628, "O214": 1.641, "O242": 1.704, "Si162": 2.408}, "bond_angles_degrees": [97.7, 98.7, 103.4, 105.3, 113.5, 132.7], "iao_charge": 1.28, "iao_charge_in_the_clean_stack": 1.77}, {"atom": "Si162", "bonds_angstrom": {"O235": 1.621, "O209": 1.625, "O210": 1.629, "Si169": 2.408}, "bond_angles_degrees": [104.7, 107.3, 107.3, 110.8, 113.0, 113.8], "iao_charge": 1.43, "iao_charge_in_the_clean_stack": 1.83}], "distances_across_the_defect_angstrom": {"Si169–Si162": 2.41}, "new_bonds_angstrom": {"Si162–Si169": 2.41, "H262–H263": 0.75}, "largest_move_of_a_host_atom_angstrom": {"within 5 Å": 0.5, "beyond": 0.27}, "included_correction_for_periodic_images_eV": 0.0}, {"charge": "−1", "net_spin_moment_mu_B": 1, "atoms": [{"atom": "H262", "bonds_angstrom": {"H263": 0.747}, "iao_charge": 0.04}, {"atom": "H263", "bonds_angstrom": {"H262": 0.747}, "iao_charge": -0.03}, {"atom": "Si169", "bonds_angstrom": {"O233": 1.625, "O214": 1.629, "O242": 1.695, "Si162": 2.392}, "bond_angles_degrees": [97.8, 99.2, 103.8, 105.7, 113.8, 131.5], "iao_charge": 1.29, "iao_charge_in_the_clean_stack": 1.77}, {"atom": "Si162", "bonds_angstrom": {"O235": 1.619, "O209": 1.627, "O210": 1.633, "Si169": 2.392}, "bond_angles_degrees": [104.7, 106.9, 107.3, 111.3, 112.8, 113.9], "iao_charge": 1.42, "iao_charge_in_the_clean_stack": 1.83}, {"atom": "Zr41", "bonds_angstrom": {"O121": 2.154, "O214": 2.189, "O107": 2.207, "O120": 2.208, "O190": 2.24, "O92": 2.27, "O241": 2.331}, "iao_charge": 1.33, "iao_charge_in_the_clean_stack": 1.62}], "distances_across_the_defect_angstrom": {"Si169–Si162": 2.39}, "new_bonds_angstrom": {"Si162–Si169": 2.39, "H262–H263": 0.75}, "largest_move_of_a_host_atom_angstrom": {"within 5 Å": 0.5, "beyond": 0.28}, "hirshfeld_spins": {"Zr41": 0.59}, "hyperfine_couplings_MHz": [{"atom": "Zr41", "isotope": "Zr-91", "isotropic": 83.0, "principal_values": [57.3, 72.1, 119.6]}, {"atom": "O241", "isotope": "O-17", "isotropic": -12.1, "principal_values": [-15.6, -11.1, -9.6]}, {"atom": "O107", "isotope": "O-17", "isotropic": -5.5, "principal_values": [-13.6, -2.3, -0.6]}, {"atom": "Zr32", "isotope": "Zr-91", "isotropic": -12.8, "principal_values": [-13.3, -13.1, -11.9]}], "localised_orbitals": [{"eV": 4.73, "spin": "up", "filling": 1.0, "share_on_the_near_atoms": 0.65, "largest_shares": {"Zr41": 0.52}}], "included_correction_for_periodic_images_eV": -0.02}, {"charge": "−2", "net_spin_moment_mu_B": 0, "atoms": [{"atom": "H262", "bonds_angstrom": {"Si169": 1.505}, "iao_charge": -0.16}, {"atom": "H263", "bonds_angstrom": {"Si169": 1.479}, "iao_charge": -0.13}, {"atom": "Si169", "bonds_angstrom": {"H263": 1.479, "H262": 1.505, "O233": 1.727, "O214": 1.875, "Si162": 2.342}, "iao_charge": 0.76, "iao_charge_in_the_clean_stack": 1.77}, {"atom": "Si162", "bonds_angstrom": {"O235": 1.635, "O210": 1.67, "O209": 1.676, "Si169": 2.342}, "bond_angles_degrees": [102.9, 103.1, 104.4, 108.6, 111.8, 123.6], "iao_charge": 1.28, "iao_charge_in_the_clean_stack": 1.83}, {"atom": "Hf46", "bonds_angstrom": {"O243": 1.961, "O117": 2.034, "O121": 2.062, "O233": 2.07, "O225": 2.113, "O103": 2.438}, "iao_charge": 1.56, "iao_charge_in_the_clean_stack": 1.56}, {"atom": "O98", "bonds_angstrom": {"Zr31": 2.039, "Hf37": 2.093, "Zr42": 2.287}, "bond_angles_degrees": [104.1, 126.0, 129.8], "iao_charge": -0.8, "iao_charge_in_the_clean_stack": -0.81}, {"atom": "O242", "bonds_angstrom": {"Si154": 1.639, "Zr44": 2.151, "Hf50": 2.3}, "bond_angles_degrees": [106.5, 122.5, 125.3], "iao_charge": -0.87, "iao_charge_in_the_clean_stack": -0.88}], "distances_across_the_defect_angstrom": {"Si169–Si162": 2.34}, "new_bonds_angstrom": {"Si162–Si169": 2.34, "Si169–H262": 1.51, "Si169–H263": 1.48}, "broken_bonds_angstrom": {"Hf46–O98": 2.87, "Si169–O242": 2.66}, "largest_move_of_a_host_atom_angstrom": {"within 5 Å": 0.75, "beyond": 0.22}, "localised_orbitals": [{"eV": 0.88, "spin": "both", "filling": 1.0, "share_on_the_near_atoms": 0.78, "largest_shares": {"O135": 0.3, "H262": 0.14, "H263": 0.1, "Si169": 0.06}}, {"eV": 2.9, "spin": "both", "filling": 1.0, "share_on_the_near_atoms": 0.94, "largest_shares": {"Si162": 0.29, "H263": 0.19, "Si169": 0.15, "O214": 0.06}}], "included_correction_for_periodic_images_eV": 0.22}], "hydrogen's_vibrations_in_r²SCAN": {"charge": "+2", "stretches_with_only_that_bond's_atoms_moving_per_cm": [{"bond": "O225–H263", "length_angstrom": 0.973, "with_H": {"harmonic": 3624, "anharmonic_fundamental": 3432}, "with_D": {"harmonic": 2638, "anharmonic_fundamental": 2536}}], "harmonic_modes_of_its_H_with_all_other_atoms_held_per_cm": [259, 546, 787, 1033, 3521, 3707], "their_zero_point_energy_eV": {"H": 0.611, "D": 0.432}}, "higher_forms_with_the_passivant": {"charge +4": {"r²SCAN": [{"eV_higher": 1.11, "net_spin_moment_mu_B": 0, "new_bonds_angstrom": {"Zr44–O145": 2.11, "Zr45–O126": 2.7, "Hf49–O250": 2.2, "Hf50–O137": 2.25, "O119–Si169": 1.64, "O135–H262": 0.97, "Si162–O202": 1.6, "Si186–O244": 1.8, "O233–H263": 0.98}, "broken_bonds_angstrom": {"Zr35–O119": 3.27, "Hf39–O119": 3.75, "Zr44–O242": 3.66, "Hf46–O103": 2.98, "Hf48–O145": 3.14, "Hf50–O214": 3.74, "Hf50–O242": 3.81, "Si186–O202": 2.91}}, {"eV_higher": 1.31, "net_spin_moment_mu_B": 0, "new_bonds_angstrom": {"Zr35–O121": 2.73, "Zr44–O145": 2.07, "Zr45–O126": 2.55, "Hf49–O250": 2.19, "Hf50–O137": 2.16, "O92–H263": 0.99, "O119–Si169": 1.65, "Si162–O202": 1.58, "Si186–O244": 1.75, "O209–H262": 1.03}, "broken_bonds_angstrom": {"Zr35–O119": 3.69, "Hf39–O119": 4.33, "Zr42–O197": 3.31, "Zr44–O119": 3.5, "Zr44–O242": 3.84, "Hf46–O98": 2.93, "Hf48–O145": 3.37, "Hf50–O214": 4.41, "Hf50–O242": 3.83, "Si186–O202": 3.17}}, {"eV_higher": 1.56, "net_spin_moment_mu_B": 0, "new_bonds_angstrom": {"Zr44–O145": 2.14, "Zr45–O126": 2.73, "Hf49–O250": 2.21, "Hf50–O137": 2.33, "O119–Si169": 1.63, "Si162–O202": 1.58, "Si186–O244": 1.76, "O209–H263": 1.02, "O233–H262": 0.98}, "broken_bonds_angstrom": {"Zr35–O119": 3.28, "Hf39–O119": 3.72, "Zr44–O242": 3.64, "Hf46–O103": 2.95, "Hf48–O145": 3.07, "Hf50–O214": 3.67, "Hf50–O242": 3.83, "Si186–O202": 3.17}}]}, "charge +2": {"r²SCAN": [{"eV_higher": 0.64, "net_spin_moment_mu_B": 0, "new_bonds_angstrom": {"O135–Si169": 1.84, "Si162–O202": 1.6, "Si169–H263": 1.45, "Si177–O243": 1.67, "Si186–O244": 1.66, "O233–H262": 0.98}, "broken_bonds_angstrom": {"Si177–O244": 2.72, "Si186–O202": 3.09}}, {"eV_higher": 1.24, "net_spin_moment_mu_B": 0, "new_bonds_angstrom": {"Si162–O202": 1.58, "Si169–H263": 1.45, "Si177–O243": 1.66, "Si186–O244": 1.62, "O235–H262": 0.98}, "broken_bonds_angstrom": {"Si177–O244": 2.88, "Si186–O202": 3.05}}, {"eV_higher": 1.32, "net_spin_moment_mu_B": 0, "new_bonds_angstrom": {"Hf49–O250": 2.58, "O135–Si169": 1.85, "Si162–O202": 1.6, "Si169–H263": 1.45, "Si186–O244": 1.75, "O233–H262": 0.97}, "broken_bonds_angstrom": {"Si186–O202": 3.04}}, {"eV_higher": 1.4, "net_spin_moment_mu_B": 0, "new_bonds_angstrom": {"O135–Si169": 1.68, "Si162–O202": 1.6, "Si169–H263": 1.45, "Si186–O244": 1.75, "O233–H262": 0.97}, "broken_bonds_angstrom": {"Si169–O233": 2.57, "Si186–O202": 2.94}}, {"eV_higher": 1.52, "net_spin_moment_mu_B": 0, "new_bonds_angstrom": {"Zr41–H263": 2.28, "O135–H262": 0.97, "Si162–Si169": 2.37, "O214–H263": 0.99}}, {"eV_higher": 1.59, "net_spin_moment_mu_B": 0, "new_bonds_angstrom": {"Si162–Si169": 2.39, "O210–H263": 0.97, "O225–H262": 0.97}}, {"eV_higher": 2.56, "net_spin_moment_mu_B": 0, "new_bonds_angstrom": {"O141–H263": 1.01, "Si162–Si169": 2.37, "O210–H262": 1.02}}]}, "charge +1": {"HSE06": [{"eV_higher": 0.19, "net_spin_moment_mu_B": 1, "new_bonds_angstrom": {"O135–Si169": 1.69, "Si162–H263": 1.49, "O233–H262": 0.97}, "broken_bonds_angstrom": {"Si169–O233": 3.08}}], "r²SCAN": [{"eV_higher": 0.24, "net_spin_moment_mu_B": 1, "new_bonds_angstrom": {"O135–Si169": 1.66, "Si169–H263": 1.44, "O233–H262": 0.97}, "broken_bonds_angstrom": {"Si169–O233": 2.92}}, {"eV_higher": 0.32, "net_spin_moment_mu_B": 1, "new_bonds_angstrom": {"Si169–H263": 1.48, "O233–H262": 0.99}}, {"eV_higher": 0.41, "net_spin_moment_mu_B": 1, "new_bonds_angstrom": {"O135–Si169": 1.88, "Si169–H263": 1.47, "O233–H262": 0.98}}, {"eV_higher": 0.74, "net_spin_moment_mu_B": 1, "new_bonds_angstrom": {"Hf49–O250": 2.58, "O135–Si169": 1.82, "Si162–O202": 1.6, "Si169–H263": 1.45, "Si186–O244": 1.74, "O233–H262": 0.97}, "broken_bonds_angstrom": {"Si186–O202": 3.03}}]}, "charge 0": {"r²SCAN": [{"eV_higher": 0.27, "net_spin_moment_mu_B": 0, "new_bonds_angstrom": {"Si162–H262": 1.46, "Si169–H263": 1.44}, "broken_bonds_angstrom": {"Hf46–O98": 2.89}}, {"eV_higher": 0.33, "net_spin_moment_mu_B": 0, "new_bonds_angstrom": {"Si162–H262": 1.45, "Si169–H263": 1.46}}, {"eV_higher": 0.37, "net_spin_moment_mu_B": 0, "new_bonds_angstrom": {"Si162–Si169": 2.36, "Si169–H263": 1.51, "O225–H262": 0.97}, "broken_bonds_angstrom": {"Zr45–O225": 2.87, "Si169–O242": 2.7}}, {"eV_higher": 0.73, "net_spin_moment_mu_B": 0, "new_bonds_angstrom": {"Si162–O202": 1.61, "Si169–H262": 1.49, "Si169–H263": 1.46, "Si186–O244": 1.74}, "broken_bonds_angstrom": {"Si169–O242": 2.63, "Si186–O202": 3.04}}, {"eV_higher": 0.95, "net_spin_moment_mu_B": 0, "new_bonds_angstrom": {"O135–Si169": 1.67, "Si162–H262": 1.44, "Si169–H263": 1.43}, "broken_bonds_angstrom": {"Si169–O233": 2.99}}, {"eV_higher": 1.55, "net_spin_moment_mu_B": 0, "new_bonds_angstrom": {"O135–Si169": 1.7, "Si162–H263": 1.45, "O233–H262": 0.97}, "broken_bonds_angstrom": {"Si169–O233": 3.72, "Si169–O242": 3.05}}]}, "charge −1": {"HSE06": [{"eV_higher": 0.11, "net_spin_moment_mu_B": 1, "new_bonds_angstrom": {"Si169–H262": 1.49, "Si169–H263": 1.48}, "broken_bonds_angstrom": {"Si169–O242": 2.58}}], "r²SCAN": [{"eV_higher": 0.03, "net_spin_moment_mu_B": 1, "new_bonds_angstrom": {"Si169–H262": 1.49, "Si169–H263": 1.48}, "broken_bonds_angstrom": {"Si169–O242": 2.58}}, {"eV_higher": 0.26, "net_spin_moment_mu_B": 1, "new_bonds_angstrom": {"Si162–H263": 1.44, "Si169–H262": 1.45}}]}, "charge −2": {"r²SCAN": [{"eV_higher": 1.0, "net_spin_moment_mu_B": 0, "new_bonds_angstrom": {"Si162–H262": 1.42, "Si169–H263": 1.48}, "broken_bonds_angstrom": {"Hf46–O98": 2.97, "Si169–O242": 2.9}}, {"eV_higher": 1.34, "net_spin_moment_mu_B": 0, "new_bonds_angstrom": {"Hf46–H262": 2.16, "O135–H263": 0.96, "Si162–Si169": 2.29, "Si169–H262": 1.56}, "broken_bonds_angstrom": {"Hf46–O98": 2.96, "Si169–O214": 2.57, "Si169–O242": 3.33}}]}}, "run_times": ["r²SCAN relaxation in our DFT code, 89 runs (260 to 262 atoms): 140 to 2,359 s each on 16 vCPUs (AMD EPYC, AMD EPYC 9755, Intel Xeon, Intel Xeon 6975P-C).", "search of the defect's forms with the learned potential PET-MAD, 6 runs (260 to 262 atoms): 276 to 778 s each on 16 vCPUs (AMD EPYC, Intel Xeon).", "r²SCAN single point with a search for lower states in our DFT code, 16 runs (260 to 262 atoms): 239 to 680 s each on 16 vCPUs (AMD EPYC, Intel Xeon, Intel Xeon 6975P-C).", "r²SCAN rough single points on the proposed forms in our DFT code, 11 runs (260 to 262 atoms): 83 to 663 s each on 16 vCPUs (AMD EPYC, AMD EPYC 9755, Intel Xeon).", "relaxations with a learned potential, and not DFT, 21 runs (260 to 262 atoms): 6 to 24 s each on one shared H100.", "HSE06 relaxation in our DFT code, 4 runs (260 to 262 atoms): 552 to 1,864 s each on 16 vCPUs (AMD EPYC, Intel Xeon).", "HSE06 single point with a search for lower states in our DFT code, 4 runs (261 to 262 atoms): 48 to 51 s each on one H200.", "HSE06 relaxation in our DFT code, 11 runs (260 to 262 atoms): 21 to 61 s each on one H100.", "HSE06 single point with a search for lower states in our DFT code, 9 runs (260 to 262 atoms): 48 to 74 s each on one H100.", "HISS single point with a search for lower states in our DFT code, 10 runs (260 to 262 atoms): 64 to 97 s each on one H100.", "TASK single point with a search for lower states in our DFT code, 9 runs (260 to 262 atoms): 17 to 22 s each on one H100.", "TASK single point with a search for lower states in our DFT code (261 atoms): 261 s on 16 vCPUs (AMD EPYC).", "r²SCAN relaxation in our DFT code, 5 runs (261 to 262 atoms): 16 to 25 s each on one H100.", "r²SCAN single point with a search for lower states in our DFT code (262 atoms): 21 s on one H100.", "r²SCAN displacements of hydrogen in our DFT code (262 atoms): 788 s on 16 vCPUs (AMD EPYC).", "HSE06 relaxation in our DFT code (262 atoms): 53 s on one H200."]}